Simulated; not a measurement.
{"material": "amorphous SiO₂/largely crystalline HfO₂ with an oxide layer of 75% Ag and 25% Mg", "family": "dipole layers between amorphous silica and largely crystalline hafnia", "design": {"dopant": "Mg", "codopant": "Ag", "share": 75}, "added_cations_1e14_per_cm2": {"Ag": 5.44, "Mg": 1.81}, "method": "Learned potentials made this structure. NEP89 quenched the two films, and PET-MAD relaxed them, and then, with every mass set to 25 u, melted the middle of the stack at 5000 K, held it at 3200 K for 4.5 ps, cooled it to 1400 K in 9 ps and then to 100 K, and relaxed it. r²SCAN at 500 eV (PAW, Γ point, dipole correction) then relaxed it for up to 12 steps, towards 0.12 eV/Å. Atoms tagged 0 stayed where the potentials put them, and those tagged 2 moved as one body. The undoped stacks' and crystalline oxides' values were calculated beforehand in the DFT code, with the same PAW files. A threshold shift is the vacuum step of a blank, which is the same stack with a layer of HfO₂, less this stack's.", "check_against_measurements": "This method missed its check: for six elements, differences between mean shifts were 0.32 V off, where 0.25 was allowed and predicting no change gives 0.44. That supports a large change's direction, and not its size. The other quantities are unchecked. No measured shift was compared for Ag.", "limits": "There is no silicon channel, gate metal or fixed charge, and the layer was put at the interface by hand. The potentials have no explicit long-range electrostatics. PET-MAD's energies favour large dipoles more than r²SCAN's do, so it probably exaggerates differences between layers. The slab's free faces can set its gap. The melt's height is fixed by an assumed volume for each oxide, which the added thickness mostly repeats.", "note": "This is one small glass. Its step scatters from glass to glass by 0.6 to 1.2 V, depending on the layer, so only the mean of many is a prediction. A state's shares are as the DFT code divides it among the atoms, and another division would give other shares.", "zero_of_the_shifts": "The blank only adds HfO₂ to HfO₂, which should shift nothing, yet its vacuum step lies 0.26 ± 0.05 V from that of the stack with no layer, for an unknown cause. So the zero of these shifts is unsure by about that much, and those from the blank were mostly more negative than the measured ones.", "threshold_shift_of_all_cells_V": {"mean": -0.831, "standard_error": 0.078, "cells": 123, "mean_from_the_stack_with_no_layer": -0.569}, "r2SCAN": {"vacuum_step_hafnia_less_silica_eV": -1.217, "slab_gap_eV": 1.588, "highest_filled_state_shares": {"O": 0.42, "Si": 0.01, "Hf": 0.03, "Ag": 0.55, "Mg": 0.0}, "lowest_empty_state_shares": {"O": 0.31, "Si": 0.01, "Hf": 0.03, "Ag": 0.64, "Mg": 0.0}, "threshold_shift_V": -0.078, "largest_force_left_eV_per_angstrom": 0.064, "dopants": {"Ag": {"effective_coordination_number": 2.67, "oxygen_bond_angstrom": 2.27, "share_of_its_oxygens_on_Si": 0.38, "share_of_its_oxygens_on_Hf": 0.69}, "Mg": {"effective_coordination_number": 3.68, "oxygen_bond_angstrom": 1.99, "share_of_its_oxygens_on_Si": 0.57, "share_of_its_oxygens_on_Hf": 0.57}}, "Si_O_Si_bridges": 41, "oxygens_on_one_Si": 14, "O_O_bonds": 0}, "structure_from_the_learned_potentials": {"cell_angstrom": [10.5, 10.5, 28.0], "elements": "O O Si O O O O Si O O O Si O O O Si O Si Si O O O O O O O Si O Si Si O O O Si O O Si O Si O Si O O O O Si O O Si O Si O O O O Si O O Si O O Si Si O O Si Si O Si Si O O O O Hf O O O O O O O O O Hf Hf O Hf Hf O O Hf O Hf O O O Hf O Hf Hf O O O O O O Hf Hf O O O Hf Hf O O Hf O Hf O O Hf O O O Hf O O O O Hf Hf O Hf O O O Hf O O O O Hf Hf O Ag O O O Mg Mg O Ag Ag Ag Ag Ag", "tags": "1000100110000110010010110010011010101111100110011111001110000100111100112212111222122212111221121121212122212211121212112222122111122211211121211111111111111", "positions_angstrom": [[6.377, 9.06, 9.669], [10.329, 9.98, 5.234], [3.38, 1.358, 5.937], [6.757, 5.049, 8.13], [4.997, 7.061, 12.33], [6.169, 8.656, 5.433], [4.841, 9.188, 7.616], [7.996, 4.629, 16.061], [2.555, 1.577, 15.144], [3.032, 5.545, 5.008], [8.821, 7.913, 5.309], [7.364, 7.682, 5.977], [7.902, 3.769, 6.162], [8.474, 7.428, 10.044], [3.26, 1.999, 10.167], [0.332, 0.782, 6.052], [10.494, 8.426, 7.342], [4.251, 2.073, 8.909], [10.331, 9.633, 8.431], [9.469, 2.91, 8.158], [9.277, 3.921, 10.548], [4.723, 3.605, 8.758], [4.882, 5.974, 9.937], [5.46, 0.974, 9.08], [10.488, 4.592, 6.453], [1.016, 7.548, 5.043], [10.333, 3.347, 9.458], [3.54, 8.05, 5.671], [9.413, 3.357, 6.597], [3.975, 6.562, 11.191], [1.897, 2.555, 12.374], [0.295, 0.471, 7.655], [0.653, 2.098, 10.108], [10.304, 8.426, 5.712], [2.962, 5.401, 11.709], [1.853, 0.997, 5.616], [9.11, 7.61, 11.557], [2.786, 7.792, 11.019], [2.316, 9.276, 10.443], [6.616, 3.958, 10.544], [1.942, 1.672, 11.036], [9.912, 2.078, 5.73], [6.963, 6.157, 5.673], [8.692, 9.064, 12.114], [0.846, 4.545, 8.94], [3.625, 4.202, 5.774], [1.872, 6.428, 7.174], [9.251, 4.787, 17.064], [7.771, 8.474, 9.03], [3.713, 9.709, 9.77], [5.758, 4.685, 9.381], [0.195, 7.297, 11.684], [3.558, 1.579, 7.544], [3.666, 2.724, 5.085], [7.922, 3.764, 12.774], [5.118, 9.886, 9.03], [1.963, 0.056, 11.422], [4.324, 0.111, 5.47], [2.386, 6.914, 5.69], [5.187, 4.408, 6.142], [7.48, 7.823, 7.576], [8.803, 5.041, 13.226], [4.714, 9.126, 6.014], [2.556, 3.998, 6.998], [8.455, 6.354, 12.38], [3.752, 0.399, 15.333], [7.922, 3.219, 11.196], [0.968, 9.221, 9.534], [6.7, 4.818, 6.519], [1.29, 4.928, 7.41], [10.424, 4.64, 13.254], [8.81, 9.73, 8.929], [6.346, 5.778, 22.927], [1.096, 8.532, 21.167], [3.007, 2.944, 16.713], [1.088, 5.804, 20.975], [8.309, 5.401, 14.714], [1.823, 4.497, 17.591], [9.426, 9.009, 15.235], [4.6, 8.534, 21.155], [4.599, 0.559, 20.97], [6.347, 0.528, 22.923], [8.212, 10.296, 17.028], [2.844, 5.78, 22.921], [9.849, 9.652, 21.464], [8.095, 1.815, 22.56], [9.7, 1.746, 18.724], [8.095, 7.064, 22.557], [1.002, 0.347, 18.78], [6.568, 1.791, 18.4], [1.678, 2.04, 18.045], [4.596, 1.817, 22.554], [4.595, 3.283, 21.164], [4.658, 0.725, 18.847], [6.508, 4.594, 19.328], [9.846, 8.217, 22.992], [7.438, 3.116, 16.028], [8.063, 0.495, 18.848], [6.344, 8.219, 22.979], [5.922, 3.505, 17.656], [4.596, 7.069, 22.548], [8.215, 7.472, 18.057], [6.344, 2.969, 22.988], [3.163, 9.433, 15.112], [1.092, 3.28, 21.164], [9.843, 5.775, 22.927], [8.102, 8.529, 21.167], [1.074, 2.676, 14.163], [9.841, 4.399, 21.457], [9.843, 2.967, 22.985], [6.862, 5.349, 16.998], [9.774, 4.534, 19.383], [8.181, 5.651, 18.804], [2.843, 4.4, 21.457], [9.796, 9.652, 19.258], [2.85, 8.218, 22.978], [1.348, 6.015, 12.63], [9.85, 0.526, 22.936], [0.079, 3.38, 17.873], [3.786, 6.689, 16.923], [2.844, 2.968, 22.984], [2.849, 9.651, 21.453], [8.102, 0.553, 20.979], [4.597, 5.804, 20.972], [0.625, 7.184, 17.009], [1.094, 1.815, 22.556], [2.851, 0.527, 22.921], [4.818, 3.362, 15.984], [4.079, 0.678, 16.926], [10.445, 1.007, 13.725], [2.067, 6.087, 16.24], [6.346, 4.4, 21.458], [8.093, 3.276, 21.164], [1.093, 7.066, 22.556], [0.469, 10.218, 16.968], [1.912, 6.802, 14.289], [8.094, 5.803, 20.975], [9.721, 8.552, 17.168], [5.071, 0.726, 14.486], [2.887, 10.149, 19.273], [1.092, 0.557, 20.975], [4.198, 2.799, 18.487], [6.353, 9.652, 21.453], [9.453, 0.607, 15.489], [6.235, 9.939, 19.29], [6.528, 8.593, 12.252], [7.998, 1.654, 11.244], [7.879, 0.878, 14.294], [2.098, 4.171, 15.156], [6.396, 2.118, 14.669], [8.808, 0.492, 12.533], [10.351, 2.492, 15.94], [4.076, 6.38, 18.977], [1.039, 9.055, 14.444], [5.872, 7.617, 17.126], [6.695, 9.455, 14.928], [4.206, 8.18, 13.883]]}, "structure_after_r2SCAN": {"cell_angstrom": [10.5, 10.5, 28.0], "elements": "O O Si O O O O Si O O O Si O O O Si O Si Si O O O O O O O Si O Si Si O O O Si O O Si O Si O Si O O O O Si O O Si O Si O O O O Si O O Si O O Si Si O O Si Si O Si Si O O O O Hf O O O O O O O O O Hf Hf O Hf Hf O O Hf O Hf O O O Hf O Hf Hf O O O O O O Hf Hf O O O Hf Hf O O Hf O Hf O O Hf O O O Hf O O O O Hf Hf O Hf O O O Hf O O O O Hf Hf O Ag O O O Mg Mg O Ag Ag Ag Ag Ag", "tags": "1000100110000110010010110010011010101111100110011111001110000100111100112212111222122212111221121121212122212211121212112222122111122211211121211111111111111", "positions_angstrom": [[6.361, 9.064, 9.671], [10.329, 9.98, 5.234], [3.38, 1.358, 5.937], [6.757, 5.049, 8.13], [4.864, 7.028, 12.405], [6.169, 8.656, 5.433], [4.841, 9.188, 7.616], [7.682, 4.718, 16.028], [2.238, 1.646, 15.137], [3.032, 5.545, 5.008], [8.821, 7.913, 5.309], [7.364, 7.682, 5.977], [7.902, 3.769, 6.162], [8.43, 7.431, 10.028], [3.238, 2.023, 10.19], [0.332, 0.782, 6.052], [10.494, 8.426, 7.342], [4.228, 2.079, 8.922], [10.331, 9.633, 8.431], [9.469, 2.91, 8.158], [9.285, 3.926, 10.544], [4.723, 3.605, 8.758], [4.826, 5.971, 9.966], [5.424, 0.971, 9.108], [10.488, 4.592, 6.453], [1.016, 7.548, 5.043], [10.332, 3.347, 9.451], [3.54, 8.05, 5.671], [9.413, 3.357, 6.597], [3.894, 6.539, 11.218], [1.76, 2.556, 12.378], [0.295, 0.471, 7.655], [0.642, 2.084, 10.072], [10.304, 8.426, 5.712], [2.854, 5.4, 11.721], [1.853, 0.997, 5.616], [8.995, 7.65, 11.553], [2.718, 7.786, 11.037], [2.294, 9.282, 10.454], [6.619, 4.016, 10.518], [1.903, 1.682, 11.04], [9.912, 2.078, 5.73], [6.963, 6.157, 5.673], [8.498, 9.08, 12.113], [0.85, 4.544, 8.939], [3.625, 4.202, 5.774], [1.872, 6.428, 7.174], [8.917, 4.925, 17.044], [7.748, 8.493, 9.021], [3.699, 9.677, 9.78], [5.734, 4.712, 9.372], [0.083, 7.389, 11.702], [3.558, 1.579, 7.544], [3.666, 2.724, 5.085], [7.876, 3.766, 12.726], [5.1, 9.882, 9.038], [1.95, 0.067, 11.426], [4.324, 0.111, 5.47], [2.386, 6.914, 5.69], [5.187, 4.408, 6.142], [7.48, 7.823, 7.576], [8.654, 5.081, 13.211], [4.714, 9.126, 6.014], [2.556, 3.998, 6.998], [8.328, 6.39, 12.353], [3.426, 0.463, 15.318], [7.902, 3.237, 11.154], [0.954, 9.225, 9.54], [6.7, 4.818, 6.519], [1.29, 4.928, 7.41], [10.28, 4.727, 13.266], [8.805, 9.733, 8.917], [5.974, 5.975, 22.903], [0.724, 8.729, 21.142], [2.679, 3.04, 16.676], [0.716, 6.002, 20.951], [8.05, 5.432, 14.66], [1.489, 4.622, 17.532], [9.12, 9.174, 15.179], [4.228, 8.731, 21.13], [4.226, 0.756, 20.945], [5.974, 0.725, 22.898], [7.866, 10.445, 16.98], [2.471, 5.977, 22.897], [9.476, 9.849, 21.44], [7.722, 2.012, 22.535], [9.34, 1.898, 18.671], [7.723, 7.261, 22.532], [0.638, 0.506, 18.763], [6.228, 1.934, 18.394], [1.336, 2.18, 18.022], [4.224, 2.014, 22.529], [4.222, 3.48, 21.14], [4.308, 0.862, 18.83], [6.148, 4.774, 19.288], [9.474, 8.414, 22.967], [7.148, 3.196, 16.049], [7.712, 0.617, 18.818], [5.972, 8.416, 22.954], [5.585, 3.637, 17.654], [4.224, 7.266, 22.524], [7.899, 7.612, 17.994], [5.972, 3.166, 22.964], [2.848, 9.498, 15.049], [0.72, 3.477, 21.139], [9.471, 5.972, 22.903], [7.73, 8.726, 21.142], [0.812, 2.764, 14.108], [9.469, 4.596, 21.432], [9.47, 3.164, 22.96], [6.528, 5.467, 16.917], [9.423, 4.704, 19.357], [7.834, 5.814, 18.764], [2.47, 4.597, 21.432], [9.429, 9.814, 19.236], [2.477, 8.416, 22.954], [1.225, 6.07, 12.6], [9.477, 0.724, 22.911], [-0.257, 3.539, 17.856], [3.477, 6.771, 16.875], [2.471, 3.165, 22.959], [2.477, 9.849, 21.428], [7.729, 0.75, 20.954], [4.225, 6.001, 20.947], [0.304, 7.318, 16.899], [0.722, 2.013, 22.531], [2.478, 0.725, 22.896], [4.521, 3.395, 15.96], [3.745, 0.739, 16.912], [10.157, 1.111, 13.722], [1.761, 6.195, 16.193], [5.974, 4.598, 21.434], [7.72, 3.473, 21.14], [0.721, 7.263, 22.531], [0.128, 10.366, 16.948], [1.733, 6.902, 14.238], [7.721, 6.0, 20.95], [9.404, 8.691, 17.086], [4.743, 0.789, 14.471], [2.518, 10.32, 19.265], [0.719, 0.754, 20.95], [3.853, 2.925, 18.455], [5.98, 9.849, 21.429], [9.125, 0.799, 15.487], [5.885, 10.092, 19.274], [6.409, 8.474, 12.363], [7.936, 1.673, 11.157], [7.558, 1.004, 14.273], [1.847, 4.26, 15.103], [6.024, 2.182, 14.766], [8.546, 0.525, 12.549], [10.065, 2.658, 15.897], [3.809, 6.514, 18.92], [0.736, 9.21, 14.362], [5.574, 7.716, 16.97], [6.394, 9.573, 14.961], [4.02, 8.178, 13.963]]}, "run_times": ["melt and quench of 2 cells with the learned potential PET-MAD, 64 runs (157 atoms): 2,581 to 6,597 s each on 4 vCPUs (AMD EPYC, Intel Xeon).", "r²SCAN relaxation, 125 runs (157 atoms): 120 to 1,118 s each on 16 vCPUs (AMD EPYC, Intel Xeon).", "HSE06 single point, 4 runs (157 atoms): 373 to 488 s each on 16 vCPUs (AMD EPYC)."]}